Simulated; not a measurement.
{"formula": "Sc4InSnN", "space_group": "Cmcm", "property": "plasma frequency and Fermi velocity", "method": {"name": "r²SCAN", "program": "The DFT code and BoltzTraP2 26.3.1", "known_error": "In our tests on 28 metals, its plasma frequencies missed the measured ones by 13% in the median and were mostly too high, most of all in the magnets Fe and FeSn, at 1.7 and 2.6 times the measured."}, "notes": ["BoltzTraP2 interpolated the bands from 335 irreducible k-points. The sums over the Fermi surface are at 300 K, without spin–orbit coupling. The plasma frequency is Drude's, unscreened. All electrons are taken to have one mean free path λ, which isn't calculated. Correlations that make electrons heavier are left out."], "caution": "Some of these results are doubtful; see the notes after them.", "values": {"plasma_frequency_eV": 0.79, "rms_fermi_velocity_1e5_m_per_s": 2.38, "resistivity_times_mean_free_path_1e-16_ohm_m2": 203, "lowest_plasma_frequency_eV": 0.69, "highest_plasma_frequency_eV": 0.93, "resistivity_times_mean_free_path_along_best_axis_1e-16_ohm_m2": 162, "resistivity_times_mean_free_path_along_worst_axis_1e-16_ohm_m2": 240}, "structure": {"cell": {"a": 6.184, "b": 15.023, "c": 6.184}, "sites": [["Sc", "4c", 0, 0.0954, 0.25], ["Sc", "4c", 0, 0.4052, 0.25], ["Sc", "8d", 0.25, 0.25, 0], ["In", "4c", 0, 0.6072, 0.25], ["Sn", "4c", 0, 0.8935, 0.25], ["N", "4c", 0, 0.2498, 0.25]], "relaxed_in": "r²SCAN", "starting_structure": "a calculated one from the Alexandria database"}, "ground_state": {"method": "r²SCAN", "program": "dft", "energy_above_hull_meV_per_atom": 40, "magnetic_order": "none"}, "notes_on_the_results": {"notes": ["The plasma frequency is 0.93 eV along b, 0.72 along a and 0.69 along c, with a root mean square of 0.79. On their own k-mesh, these sums have 0.086 states per eV and atom at the Fermi level.", "The resistivity times λ is 162 × 10⁻¹⁶ Ω m² along b, 227 along a and 240 along c, with a harmonic mean of 203.", "In this method it has few carriers, whose number rests on a slight overlap of the bands, so these figures are only rough.", "The remaining notes are on the crystal's structure and ground state.", "The ground state's bands, in r²SCAN, touch or overlap only slightly, and that functional can close a real gap."]}, "run_times": {"this_property": ["r²SCAN single point with band energies, 5 runs (14 atoms, 160 k-points): from 11 s (bands at 58 k-points) to 38 s (bands at 320 k-points) on 16 vCPUs (AMD EPYC), summing to 2.1 min.", "BoltzTraP2, band interpolation and Boltzmann transport, 3 runs (14 atoms, 7 bands): from 3 s (58 irreducible k-points) to 3 s (335 irreducible k-points) on 4 vCPUs (AMD EPYC), summing to 9 s.", "Together these used 34 vCPU-minutes."]}}